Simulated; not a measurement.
{"formula": "C20H24N2O6", "space_group": "P-1", "property": "electric field gradients and quadrupole couplings", "method": {"name": "r²SCAN+rVV10", "program": "dft", "known_error": "In our tests on 74 crystals, 83 quadrupole couplings of various elements lay typically 10% from the measured ones, and within 25% four times in five, though small ones can be far off."}, "notes": ["The gradients are for atoms at rest. Vzz is the tensor's principal value of largest size. A coupling is the size of eQVzz/h, for the isotope's tabulated quadrupole moment Q (Stone, IAEA, INDC(NDS)-0833, 2021). A site's number counts its element's sites in the structure's order.", "Our tests had no ²H, and no ¹⁴N in a molecule. Where water or a CH₃, NH₃ or NH₄ group turns, a measured coupling is an average, and can be far smaller.", "The remaining notes are on the crystal's structure and ground state.", "In a crystal of molecules, the gap in r²SCAN+rVV10 was typically 35 to 45% narrower than by G₀W₀ in our tests."], "caution": "Some of these results are doubtful; see the notes after them.", "values": {"sites": {"C1": {"Vzz_1e21_V_per_m2": 3.16, "asymmetry": 0.19}, "C2": {"Vzz_1e21_V_per_m2": 3.56, "asymmetry": 0.61}, "C3": {"Vzz_1e21_V_per_m2": 3.33, "asymmetry": 0.02}, "C4": {"Vzz_1e21_V_per_m2": 3.43, "asymmetry": 0.07}, "C5": {"Vzz_1e21_V_per_m2": 3.51, "asymmetry": 0.82}, "C6": {"Vzz_1e21_V_per_m2": 2.99, "asymmetry": 0.13}, "C7": {"Vzz_1e21_V_per_m2": 2.44, "asymmetry": 0.53}, "C8": {"Vzz_1e21_V_per_m2": 2.94, "asymmetry": 0.13}, "C9": {"Vzz_1e21_V_per_m2": 2.87, "asymmetry": 0.37}, "C10": {"Vzz_1e21_V_per_m2": 3.44, "asymmetry": 0.04}, "H1": {"Vzz_1e21_V_per_m2": 2.79, "asymmetry": 0.06, "isotope": "2H", "quadrupole_coupling_size_MHz": 0.193, "highest_NQR_line_MHz": 0.148}, "H2": {"Vzz_1e21_V_per_m2": 2.75, "asymmetry": 0.07, "isotope": "2H", "quadrupole_coupling_size_MHz": 0.19, "highest_NQR_line_MHz": 0.146}, "H3": {"Vzz_1e21_V_per_m2": 1.96, "asymmetry": 0.18, "isotope": "2H", "quadrupole_coupling_size_MHz": 0.135, "highest_NQR_line_MHz": 0.108}, "H4": {"Vzz_1e21_V_per_m2": 2.71, "asymmetry": 0.07, "isotope": "2H", "quadrupole_coupling_size_MHz": 0.187, "highest_NQR_line_MHz": 0.144}, "H5": {"Vzz_1e21_V_per_m2": 2.72, "asymmetry": 0.06, "isotope": "2H", "quadrupole_coupling_size_MHz": 0.188, "highest_NQR_line_MHz": 0.144}, "H6": {"Vzz_1e21_V_per_m2": 2.88, "asymmetry": 0.03, "isotope": "2H", "quadrupole_coupling_size_MHz": 0.199, "highest_NQR_line_MHz": 0.151}, "H7": {"Vzz_1e21_V_per_m2": 2.53, "asymmetry": 0.07, "isotope": "2H", "quadrupole_coupling_size_MHz": 0.175, "highest_NQR_line_MHz": 0.134}, "H8": {"Vzz_1e21_V_per_m2": 2.82, "asymmetry": 0.08, "isotope": "2H", "quadrupole_coupling_size_MHz": 0.195, "highest_NQR_line_MHz": 0.15}, "H9": {"Vzz_1e21_V_per_m2": 2.77, "asymmetry": 0.06, "isotope": "2H", "quadrupole_coupling_size_MHz": 0.192, "highest_NQR_line_MHz": 0.147}, "H10": {"Vzz_1e21_V_per_m2": 2.81, "asymmetry": 0.07, "isotope": "2H", "quadrupole_coupling_size_MHz": 0.194, "highest_NQR_line_MHz": 0.149}, "H11": {"Vzz_1e21_V_per_m2": 2.79, "asymmetry": 0.09, "isotope": "2H", "quadrupole_coupling_size_MHz": 0.193, "highest_NQR_line_MHz": 0.149}, "H12": {"Vzz_1e21_V_per_m2": 2.89, "asymmetry": 0.04, "isotope": "2H", "quadrupole_coupling_size_MHz": 0.2, "highest_NQR_line_MHz": 0.152}, "O1": {"Vzz_1e21_V_per_m2": -11.8, "asymmetry": 0.68, "isotope": "17O", "quadrupole_coupling_size_MHz": 7.29, "highest_NQR_line_MHz": 2.03}, "O2": {"Vzz_1e21_V_per_m2": 12.3, "asymmetry": 0.19, "isotope": "17O", "quadrupole_coupling_size_MHz": 7.64, "highest_NQR_line_MHz": 2.27}, "O3": {"Vzz_1e21_V_per_m2": -14.6, "asymmetry": 0.09, "isotope": "17O", "quadrupole_coupling_size_MHz": 9.04, "highest_NQR_line_MHz": 2.71}, "N": {"Vzz_1e21_V_per_m2": -7.38, "asymmetry": 0.11, "Vzz_axis": "at 89° to its shortest bond (to C)", "isotope": "14N", "quadrupole_coupling_size_MHz": 3.65, "highest_NQR_line_MHz": 2.83}}}, "structure": {"cell": {"a": 7.36, "b": 7.685, "c": 8.922, "alpha": 89.43, "beta": 74.75, "gamma": 65.93}, "sites": [["C", "2i", 0.0105, 0.2711, 0.0624], ["C", "2i", 0.1484, 0.8054, 0.6877], ["C", "2i", 0.2419, 0.471, 0.7277], ["C", "2i", 0.268, 0.4144, 0.3148], ["C", "2i", 0.3054, 0.0904, 0.4009], ["C", "2i", 0.3223, 0.5252, 0.2038], ["C", "2i", 0.3638, 0.2146, 0.2873], ["C", "2i", 0.4311, 0.7609, 0.9657], ["C", "2i", 0.4725, 0.4406, 0.0599], ["C", "2i", 0.4836, 0.8711, 0.8533], ["H", "2i", 0.0565, 0.1204, 0.0287], ["H", "2i", 0.0689, 0.6432, 0.0182], ["H", "2i", 0.1101, 0.0966, 0.5968], ["H", "2i", 0.1482, 0.296, 0.0567], ["H", "2i", 0.1354, 0.4079, 0.7202], ["H", "2i", 0.1491, 0.4847, 0.4229], ["H", "2i", 0.2604, 0.7481, 0.5719], ["H", "2i", 0.2458, 0.6796, 0.231], ["H", "2i", 0.3296, 0.3972, 0.8079], ["H", "2i", 0.3509, 0.4487, 0.6128], ["H", "2i", 0.3138, 0.8337, 0.0743], ["H", "2i", 0.4088, 1.0261, 0.8734], ["O", "2i", 0.0504, 0.9817, 0.7255], ["O", "2i", 0.1392, 0.1873, 0.5187], ["O", "2i", 0.4005, 0.9161, 0.3845], ["N", "2i", 0.1292, 0.6743, 0.7805]], "relaxed_in": "r²SCAN+rVV10", "starting_structure": "a measured one from the Crystallography Open Database"}, "ground_state": {"method": "r²SCAN+rVV10", "program": "dft", "energy_above_hull_meV_per_atom": 149, "magnetic_order": "none"}, "notes_on_the_results": {"notes": ["By Löwdin's projections, N's p orbital along the axis of Vzz holds 1.53 electrons, and the two across it 1.18 each on average. These counts move charge from anions to cations, so they compare only between sites with like neighbours, and to about 0.03 electron. In our tests such counts followed large changes of a gradient, but not always those of about 10%.", "Where the asymmetry is near 1, Vzz's sign and axis say little.", "The remaining notes are on the crystal's structure and ground state.", "Its volume ends 6% smaller than in the measured structure from which it began. The calculation leaves out thermal and zero-point expansion."]}, "run_times": {"this_property": ["r²SCAN+rVV10 single point with electric field gradients (52 atoms, 100 k-points): 25 s on 16 vCPUs (Intel Xeon).", "r²SCAN+rVV10 single point (52 atoms, 100 k-points): 40 s on 16 vCPUs (Intel Xeon).", "Together these used 17 vCPU-minutes."]}}